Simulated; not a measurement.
{"formula": "GdIr3B2", "space_group": "P6/mmm", "property": "magnetic ground state among collinear orders", "method": {"name": "r²SCAN", "program": "dft", "known_error": "On compounds whose moments are Gd's in our tests, it told rightly whether a magnet has a net moment or is an antiferromagnet in 74 of 88, and gave a net moment to 14 of the 68 antiferromagnets. Its competing phases and elements may have used one too. Put on one zero, their energies agreed within 0.13 meV per atom in nine of ten, but about one magnetic run in fifty ended in another state."}, "notes": ["The moments are spins alone, and a site's is that within a sphere whose radius is about 0.4 of its atom's shortest bond.", "The values with spin–orbit coupling rest on a further run, with no atom moved and the spins started along c. All the others leave it out.", "The polarisation is averaged over about 0.1 eV.", "r²SCAN can choose the wrong magnetic order in a metal."], "caution": "Some of these results are doubtful; see the notes after them.", "values": {"magnetic_order": "ferromagnetic", "kind_of_order_is_decided_in_this_method": false, "net_moment_μB_per_formula_unit": 7.3, "magnetisation_T": 1.06, "site_moments_μB": {"Gd": 7.19}, "spin_polarisation_at_fermi_level_percent": 11, "with_spin_orbit": {"sizes_of_spin_moments_μB": {"Gd": 7.17}, "net_spin_moment_μB_per_formula_unit": 7.33}, "without_it_on_the_same_k_points": {"sizes_of_spin_moments_μB": {"Gd": 7.21}, "net_spin_moment_μB_per_formula_unit": 7.36}, "list_of_orders": [{"order": "spins opposed in none of the Gd–Gd pairs at 2.94 Å and 2/3 at 5.61 Å", "energy_meV_per_magnetic_atom": -3.6}, {"order": "parallel spins", "energy_meV_per_magnetic_atom": 0}, {"order": "spins opposed in half of the Gd–Gd pairs at 2.94 Å and 2/3 at 5.61 Å", "energy_meV_per_magnetic_atom": 75}, {"order": "spins opposed in all of the Gd–Gd pairs at 2.94 Å and 2/3 at 5.61 Å", "energy_meV_per_magnetic_atom": 113}]}, "structure": {"cell": {"a": 5.612, "c": 2.945}, "sites": [["Gd", "1a", 0, 0, 0], ["Ir", "3g", 0.5, 0, 0.5], ["B", "2c", "1/3", "2/3", 0]], "relaxed_in": "r²SCAN", "starting_structure": "a calculated one from the Materials Project"}, "ground_state": {"method": "r²SCAN", "program": "dft", "energy_above_hull_meV_per_atom": 10}, "notes_on_the_results": {"notes": ["By their coarse meshes of k-points, the list's energies can be several meV off.", "The magnetic order is undecided, since the lowest states are too close to rank with confidence. One of them has opposed spins and no net moment, and the values are for another.", "This is the lowest state found from 12 collinear starts. The list's distances and energies, per Gd, are from rougher runs with fewer k-points, on one structure close to the final one. With the two compared states relaxed and with the full k-points, the best other state lies 1.8 meV per Gd higher. The list leaves out further states, from +119 up."]}}